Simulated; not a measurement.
{"formula": "ZnTa2O6", "space_group": "P4_2/mnm", "property": "point defect", "of": {"defect": "Ta vacancy"}, "method": {"name": "HSE06 supercell at one k-point, with the atoms held where r²SCAN left them after a search in PBEsol, and corrected for its size", "program": "VASP 6.6.1, with our DFT code for the band gap and the permittivities, and pydefect 0.10.1 for the correction", "known_error": "This sort of defect wasn't checked systematically, but donors' levels deeper than 0.1 eV were 0.3 eV from measured ones on average, and anion vacancies' 0.5 eV."}, "notes": ["Charges from +3 to −5 were calculated, in a supercell of 72 atoms whose images lie 9.5 Å apart. There, at one mean-value k-point, away from Γ, VASP relaxed 58 defect structures with PBEsol, and then, with r²SCAN, the best at each charge that the defect held. A relaxation stops, often at its first step in the second functional, once it is predicted to gain under 4 meV more in the first or 8 meV in the second, and that gain is counted. One that runs out of steps may have up to 50 meV left. The size correction (after Kumagai and Oba) uses a static permittivity of 38 to 40 by axis.", "Only the nearest neighbours are listed, so longer bonds may be left out.", "In such a compound of Ta, HSE06's gap may be too wide as well as too narrow, and the levels' depths err with it.", "The remaining notes are on the crystal's structure and ground state.", "In a wide-gap oxide of Ti, V, Nb, Ta, Mo or W, the gap in r²SCAN is typically 0 to 15% below the measured edge of absorption, by our tests."], "caution": "Some of these results are doubtful; see the notes after them.", "structure": {"cell": {"a": 4.739, "c": 9.188}, "sites": [["Zn", "2a", 0, 0, 0], ["Ta", "4e", 0, 0, 0.332], ["O", "4f", 0.3109, 0.3109, 0], ["O", "8j", 0.2957, 0.2957, 0.323]], "relaxed_in": "r²SCAN", "starting_structure": "a calculated one from the Materials Cloud three-dimensional crystals database, as copied in the data set Massive Atomic Diversity"}, "values": {"host_band_gap_eV": 4.47, "stable_charges": null, "transition_levels": [{"charges": "+3/0", "above_valence_band_eV": null, "below_conduction_band_eV": null}, {"charges": "0/-5", "above_valence_band_eV": 1.64, "below_conduction_band_eV": 2.83}]}, "ground_state": {"method": "r²SCAN", "program": "our DFT code", "energy_above_hull_meV_per_atom": 7, "magnetic_order": "none"}, "notes_on_the_results": {"notes": ["VASP then ran HSE06 on nine of the defect's structures and on the perfect cell, with the atoms held. Those are the states that were stable in r²SCAN or might become so, and the hybrid hasn't tested any other charge. The valence-band top is the perfect cell's highest level, moved by r²SCAN's step from its k-point to the true top, and the gap of 4.5 eV is HSE06's by our DFT code. These values leave out spin–orbit coupling, which narrows the ground state's gap by 0.02 eV.", "The study in r²SCAN has these doubts. The closed shell at a charge of +1 came out unstable beside a stable open one, from whose structure it wasn't started. So a lower form or spin of it may have been missed, and its energy and levels aren't settled. With the Fermi level at the conduction-band bottom, Zn on Ta's site and a distant vacancy of Zn together may cost less, so there this vacancy may turn into such a pair. The hybrid ran only on its structures, so a level beside a charge of +1 isn't settled here either.", "A hybrid can put a charge's structures and spins in another order than r²SCAN does, and tends to favour bonds between anions. So any other one that r²SCAN had relaxed was to be repeated too, if by r²SCAN's differences of energy it would come within 0.2 eV of being stable in HSE06, or within 0.8 eV where it has more such bonds than r²SCAN's choice. That added one run, at a charge of −1, but that changes none of the stable states.", "As the Fermi level rises through the gap, the defect's charge seems to go from +3 to 0, then −5. (+3/0) isn't settled, and came out 1.00 eV above the valence-band top and 3.48 eV below the conduction-band bottom. It takes more than one electron at once (negative U), and there the charge +2 lies 0.18 eV higher and +1 lies 0.93 eV higher. (0/−5) lies 1.64 eV above the valence-band top and 2.83 eV below the conduction-band bottom.", "At a charge of −5, its 6 nearest O (at first 1.99 Å away) move about 0.2 Å outwards. At a charge of 0, with one unpaired electron and 79% of the atoms' spin on two O, one O atom nearby moves 1.8 Å, into the empty site, and then has 2 O at 1.35 to 1.38 Å. At a charge of +3, one O atom nearby moves 2.4 Å, into the empty site, and then has 2 O at 1.36 to 1.43 Å, while one other O atom moves 1.9 Å, and 5 atoms have between them formed 3 O–O bonds of 1.30 to 1.43 Å.", "At a charge of 0, HSE06 leaves a force of 1.5 eV/Å, net of any in the perfect cell, on an atom, so that state might gain up to some tenths of an eV by relaxing.", "At a charge of −3 or above, the vacancy's holes can bond the anions around it in many ways. So further starting structures brought those anions together, or moved one towards the empty site. The most promising new structures, if any, were also relaxed in r²SCAN, and count where it finds them clearly lower. A still lower one isn't ruled out. At a charge of −5 the correction for the cell's size is 2.1 eV. It takes the charge as a point, and hasn't been tested here at so high a charge, so what rests on that state is less sure than usual.", "Separate calculations, on this crystal or similar ones, suggest that, at a charge of −3, −4 or −5, the vacancy may have a lower structure than this search found, in which an atom of another element has left its own site for the empty one. So the values that this is estimated to change most aren't given, and others may be off by some tenths of an eV. The other values and notes are for the structures that were found, which may persist behind a barrier that wasn't calculated.", "The remaining notes are on the crystal's structure and ground state.", "The crystal lies 7 meV per atom above another structure of this formula, a measured one (COD 2002311) in space group Pbcn."]}, "run_times": {"this_property": ["Our DFT code, r²SCAN single point (18 atoms, 75 k-points): 10 s on 4 vCPUs (AMD EPYC).", "Our DFT code, HSE06 single point with band energies (18 atoms, 32 k-points, bands at 1 k-point): 25 s on 16 vCPUs (AMD EPYC).", "Our DFT code, r²SCAN single point with band energies (18 atoms, 108 k-points, bands at 4 k-points): 9 s on 4 vCPUs (AMD EPYC).", "Our DFT code, r²SCAN DFPT Γ-point phonons, permittivity and Born charges with their ground state (18 atoms, 75 k-points, further k-points of its own for the field's response): 22 s on 16 vCPUs (AMD EPYC).", "pydefect, finite-size charge corrections, 86 runs: 2 to 5 s each on 4 vCPUs, summing to 3.6 min.", "Its runs, timed or not, include those on the perfect crystal, and the semilocal search for the defect's structures."]}}